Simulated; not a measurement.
{"formula": "RbLiNpSe3", "space_group": "Cmcm", "property": "electric field gradients and quadrupole couplings", "method": {"name": "r²SCAN+rVV10", "program": "dft", "known_error": "In our tests on 74 crystals, none a known magnet or with a U, 83 quadrupole couplings lay typically 10% from the measured ones, but small ones can be far off, and in four salts with nearly degenerate d orbitals Fe's Mössbauer splittings were mostly 1.6 to 3 times too large."}, "notes": ["The gradients are for atoms at rest. Vzz is the tensor's principal value of largest size. A coupling is the size of eQVzz/h, for the isotope's tabulated quadrupole moment Q (Stone, IAEA, INDC(NDS)-0833, 2021). A site's number counts its element's sites in the structure's order.", "Spin–orbit coupling is left out, which can move the gradients at and beside Np. In our tests it moved some heavy elements' by next to nothing, and Bi's in Bi₂Se₃ by over half.", "The gradients are those of the magnetic state, whose order, uneven filling of the orbitals or slight distortion can give a site a gradient or an asymmetry that the structure's symmetry forbids. Where it makes a site's atoms differ, the largest is given. An NQR line leaves out the hyperfine field of that order, which would split it.", "The remaining notes are on the crystal's structure and ground state.", "A partly filled 5f shell has several states in r²SCAN, and a calculation can end in one that is up to 0.1 eV per atom above the lowest, with another gap and another ranking of the magnetic orders.", "The ground state's moments on neptunium are the spins alone, without the orbital moments that spin–orbit coupling brings. The real moments on neptunium, and their order, may be quite different, or they may vanish.", "r²SCAN puts the filled 5f levels of neptunium too high and the empty ones too low, so the real gap may be much wider than r²SCAN's.", "With spin–orbit coupling a gap in r²SCAN+rVV10 is usually too narrow, so it needn't be nearer the real one than the gap without.", "r²SCAN+rVV10 can choose the wrong magnetic order, or give one to a crystal that really has none."], "caution": "Some of these results are doubtful; see the notes after them.", "values": {"sites": {"Rb": {"Vzz_1e21_V_per_m2": 1.62, "asymmetry": 0.05, "isotope": "87Rb", "quadrupole_coupling_size_MHz": 5.24, "highest_NQR_line_MHz": 2.62}, "Li": {"Vzz_1e21_V_per_m2": -0.045, "asymmetry": 0.96, "Vzz_axis": "along c", "isotope": "7Li", "quadrupole_coupling_size_MHz": 0.044, "highest_NQR_line_MHz": 0.025}, "Np": {"Vzz_1e21_V_per_m2": null}, "Se1": {"Vzz_1e21_V_per_m2": 1.87, "asymmetry": 0.59}, "Se2": {"Vzz_1e21_V_per_m2": -1.07, "asymmetry": 0.93}}}, "structure": {"cell": {"a": 4.231, "b": 14.527, "c": 10.908}, "sites": [["Rb", "4c", 0, 0.2592, 0.25], ["Li", "4c", 0, 0.5392, 0.25], ["Np", "4a", 0, 0, 0], ["Se", "4c", 0, 0.9458, 0.25], ["Se", "8f", 0, 0.3754, 0.5502]], "relaxed_in": "r²SCAN+rVV10", "starting_structure": "a calculated one from the Open Quantum Materials Database"}, "ground_state": {"method": "r²SCAN+rVV10", "program": "dft", "energy_above_hull_meV_per_atom": 0, "magnetic_order": "antiferromagnetic", "kind_of_order_is_decided_in_this_method": false}, "notes_on_the_results": {"notes": ["In 10²¹ V/m², Vzz comes out as −15.7 (asymmetry 0.85) at Np. That isn't given as a value, since the f shell may be partly filled, and this calculation can't be relied on for which of its orbitals are filled.", "Where the asymmetry is near 1, Vzz's sign and axis say little.", "The remaining notes are on the crystal's structure and ground state.", "The magnetic order is undecided, since the lowest states are too close to rank with confidence.", "The ground state's band edges weren't searched for again with spin–orbit coupling, so its gap with that may be too wide."]}, "run_times": {"this_property": ["r²SCAN+rVV10 single point with electric field gradients (24 atoms, 56 k-points, spin-polarised): 7.3 min on 16 vCPUs (Intel Xeon)."]}}